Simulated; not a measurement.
{"formula": "V5Zn2", "space_group": "I4/mmm", "property": "electric field gradients and quadrupole couplings", "method": {"name": "r²SCAN", "program": "dft", "known_error": "In our tests on 74 crystals, none a known magnet or with a U, 83 quadrupole couplings lay typically 10% from the measured ones, but small ones can be far off, and in four salts with nearly degenerate d orbitals Fe's Mössbauer splittings were mostly 1.6 to 3 times too large."}, "notes": ["The gradients are for atoms at rest. Vzz is the tensor's principal value of largest size. A coupling is the size of eQVzz/h, for the isotope's tabulated quadrupole moment Q (Stone, IAEA, INDC(NDS)-0833, 2021). A site's number counts its element's sites in the structure's order.", "The gradients are those of the magnetic state, whose order, uneven filling of the orbitals or slight distortion can give a site a gradient or an asymmetry that the structure's symmetry forbids. Where it makes a site's atoms differ, the largest is given. An NQR line leaves out the hyperfine field of that order, which would split it.", "The remaining notes are on the crystal's structure and ground state.", "r²SCAN can give a metal moments that are too large, or that the real one lacks, and can choose the wrong order.", "r²SCAN's large moments on V made several metals' volumes over 5% too large in our tests."], "caution": "Some of these results are doubtful; see the notes after them.", "structure": {"cell": {"a": 3.04, "c": 21.13}, "sites": [["V", "2a", 0, 0, 0], ["V", "4e", 0, 0, 0.1356], ["V", "4e", 0, 0, 0.4292], ["Zn", "4e", 0, 0, 0.2856]], "relaxed_in": "r²SCAN", "starting_structure": "a calculated one from the Alexandria database"}, "values": {"sites": {"V1": {"Vzz_1e21_V_per_m2": -0.68, "asymmetry": 0.39, "Vzz_axis": "along c (towards a neighbouring V)", "isotope": "51V", "quadrupole_coupling_size_MHz": 0.853, "highest_NQR_line_MHz": 0.18}, "V2": {"Vzz_1e21_V_per_m2": -0.59, "asymmetry": 0.37, "Vzz_axis": "at right angles to c", "isotope": "51V", "quadrupole_coupling_size_MHz": 0.736, "highest_NQR_line_MHz": 0.156}, "V3": {"Vzz_1e21_V_per_m2": 1.51, "asymmetry": 0.08, "Vzz_axis": "along c", "isotope": "51V", "quadrupole_coupling_size_MHz": 1.9, "highest_NQR_line_MHz": 0.407}, "Zn": {"Vzz_1e21_V_per_m2": -2.89, "asymmetry": 0.15, "isotope": "67Zn", "quadrupole_coupling_size_MHz": 8.52, "highest_NQR_line_MHz": 2.54}}}, "ground_state": {"method": "r²SCAN", "program": "dft", "energy_above_hull_meV_per_atom": 27, "magnetic_order": "antiferromagnetic"}, "notes_on_the_results": {"notes": ["By Löwdin's projections, V1's d orbitals hold 3.94 electrons, and dxy + dx²−y² − (dxz + dyz)/2 − dz² is +0.06, with z along the axis of Vzz; V2's d orbitals hold 4.05 electrons, and dxy + dx²−y² − (dxz + dyz)/2 − dz² is −0.01, with z along the axis of Vzz; V3's d orbitals hold 4.05 electrons, and dxy + dx²−y² − (dxz + dyz)/2 − dz² is +0.02, with z along the axis of Vzz. These counts move charge from anions to cations, so they compare only between sites with like neighbours, and to about 0.03 electron. A positive imbalance makes Vzz more positive, but uneven p orbitals, which aren't counted, often outweigh it.", "At Zn, a coarser mesh of k-points may change the gradient by up to a quarter, or by 0.04 × 10²¹ V/m² where it is small.", "The remaining notes are on the crystal's structure and ground state.", "In its magnetic order, a distortion strains the crystal by up to 0.2%, which is averaged out in the structure that is given."]}, "run_times": {"this_property": ["r²SCAN single point with electric field gradients, 2 runs (14 atoms, spin-polarised): 31 s (480 k-points) and 36 s (900 k-points) on 16 vCPUs (AMD EPYC).", "r²SCAN single point (14 atoms, 480 k-points, spin-polarised): 45 s on 16 vCPUs (AMD EPYC).", "Together these used 30 vCPU-minutes."]}}